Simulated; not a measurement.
{"material": "amorphous SiO₂/largely crystalline HfO₂ with an oxide layer of 75% Sr and 25% Ti", "family": "dipole layers between amorphous silica and largely crystalline hafnia", "design": {"dopant": "Ti", "codopant": "Sr", "share": 75}, "added_cations_1e14_per_cm2": {"Sr": 5.44, "Ti": 1.81}, "method": "Learned potentials made this structure. NEP89 quenched the two films, and PET-MAD relaxed them, and then, with every mass set to 25 u, melted the middle of the stack at 5000 K, held it at 3200 K for 4.5 ps, cooled it to 1400 K in 9 ps and then to 100 K, and relaxed it. r²SCAN at 500 eV (PAW, Γ point, dipole correction) then relaxed it for up to 12 steps, towards 0.12 eV/Å. Atoms tagged 0 stayed where the potentials put them, and those tagged 2 moved as one body. The undoped stacks' and crystalline oxides' values were calculated beforehand in the DFT code, with the same PAW files. A threshold shift is the vacuum step of a blank, which is the same stack with a layer of HfO₂, less this stack's.", "check_against_measurements": "This method missed its check: for six elements, differences between mean shifts were 0.32 V off, where 0.25 was allowed and predicting no change gives 0.44. That supports a large change's direction, and not its size. The other quantities are unchecked. Measured with Sr alone, in other stacks: the most negative of five caps of unknown dose (Kirsch et al., Applied Physics Letters, 2008), whose shifts were 0.25 to 0.6 V in size (Sivasubramani et al., VLSI Symposium 2007). Measured with Ti alone, in other stacks: about +0.25 V for 1 nm of its oxide (Maeng et al., Applied Physics Letters 96, 082905, 2010).", "limits": "There is no silicon channel, gate metal or fixed charge, and the layer was put at the interface by hand. The potentials have no explicit long-range electrostatics. PET-MAD's energies favour large dipoles more than r²SCAN's do, so it probably exaggerates differences between layers. The slab's free faces can set its gap. The melt's height is fixed by an assumed volume for each oxide, which the added thickness mostly repeats.", "note": "This is one small glass. Its step scatters from glass to glass by 0.6 to 1.2 V, depending on the layer, so only the mean of many is a prediction. A state's shares are as the DFT code divides it among the atoms, and another division would give other shares.", "zero_of_the_shifts": "The blank only adds HfO₂ to HfO₂, which should shift nothing, yet its vacuum step lies 0.26 ± 0.05 V from that of the stack with no layer, for an unknown cause. So the zero of these shifts is unsure by about that much, and those from the blank were mostly more negative than the measured ones.", "threshold_shift_of_all_cells_V": {"mean": -0.927, "standard_error": 0.08, "cells": 128, "mean_from_the_stack_with_no_layer": -0.662}, "r2SCAN": {"vacuum_step_hafnia_less_silica_eV": 0.683, "slab_gap_eV": 2.951, "highest_filled_state_shares": {"O": 0.96, "Si": 0.0, "Hf": 0.04, "Sr": 0.0, "Ti": 0.0}, "lowest_empty_state_shares": {"O": 0.26, "Si": 0.01, "Hf": 0.11, "Sr": 0.01, "Ti": 0.62}, "threshold_shift_V": -1.681, "largest_force_left_eV_per_angstrom": 0.099, "dopants": {"Sr": {"effective_coordination_number": 5.57, "oxygen_bond_angstrom": 2.586, "share_of_its_oxygens_on_Si": 0.64, "share_of_its_oxygens_on_Hf": 0.48}, "Ti": {"effective_coordination_number": 3.82, "oxygen_bond_angstrom": 1.826, "share_of_its_oxygens_on_Si": 0.12, "share_of_its_oxygens_on_Hf": 0.75}}, "Si_O_Si_bridges": 44, "oxygens_on_one_Si": 11, "O_O_bonds": 0}, "structure_from_the_learned_potentials": {"cell_angstrom": [10.5, 10.5, 29.0], "elements": "O O Si Si Si Si O Si O O O Si O O O O O O O O Si Si Si Si O O O O O O O Si O O O O O O Si O Si O O O Si Si Si Si O O Si Si Si O O O Si O O O O O O Si Si Si O O O O O O Hf O O O Hf O Hf O O Hf Hf O Hf O O O O Hf O Hf Hf O O O O O O O O O O O O O O O O Hf O O Hf Hf O Hf O O O O Hf Hf Hf O Hf Hf Hf Hf O O O O O O Hf O O O O Hf Hf O O Hf O Sr O Sr Sr O O O O O O O Sr O Ti Sr Ti Sr", "tags": "010000111110011101010010010000100010011011011011111011111011000100110000112111222221222122211122112221212111111212222112121212211211222112112121111111111111111111", "positions_angstrom": [[1.488, 1.186, 6.897], [3.578, 1.4, 9.882], [5.208, 3.607, 6.241], [2.001, 6.512, 8.462], [0.108, 1.765, 7.592], [2.524, 10.424, 6.671], [10.122, 3.576, 11.134], [1.533, 0.856, 16.279], [4.112, 3.42, 11.426], [3.925, 1.194, 12.66], [8.018, 2.421, 10.859], [10.142, 4.735, 7.892], [2.964, 9.984, 8.19], [9.124, 7.945, 10.204], [4.497, 9.59, 10.211], [0.618, 10.029, 15.938], [0.076, 7.246, 5.098], [8.809, 7.659, 12.821], [6.92, 10.474, 6.11], [4.739, 5.38, 12.843], [5.449, 0.636, 6.444], [6.545, 5.991, 6.383], [4.045, 5.055, 11.376], [3.738, 6.014, 6.106], [5.057, 3.62, 7.858], [6.752, 4.172, 9.971], [7.717, 6.801, 5.627], [5.443, 2.107, 5.764], [2.614, 6.814, 5.274], [1.752, 9.341, 5.739], [1.967, 7.35, 9.827], [5.653, 4.68, 8.921], [9.348, 0.839, 7.082], [1.266, 7.563, 7.466], [6.475, 8.012, 10.221], [9.539, 5.99, 7.071], [3.376, 6.123, 7.691], [1.911, 8.555, 12.186], [8.355, 4.036, 10.438], [9.103, 8.836, 6.212], [5.123, 8.396, 11.125], [0.385, 1.676, 9.204], [10.342, 3.314, 7.111], [10.041, 0.874, 11.428], [8.376, 1.017, 11.539], [9.23, 7.217, 6.027], [3.391, 2.017, 11.37], [3.692, 5.372, 14.184], [4.53, 5.335, 9.863], [9.061, 4.349, 9.001], [0.306, 2.189, 10.777], [4.172, 0.146, 9.069], [2.162, 7.07, 11.497], [4.644, 5.792, 15.37], [8.459, 5.467, 11.368], [0.404, 6.59, 11.744], [9.314, 6.875, 11.533], [7.96, 9.428, 8.307], [1.758, 2.172, 11.501], [7.813, 10.24, 10.733], [6.523, 4.466, 5.815], [3.907, 4.44, 5.678], [3.986, 0.092, 5.924], [7.792, 8.886, 9.845], [1.427, 7.761, 5.849], [8.323, 10.082, 6.88], [5.569, 8.763, 12.607], [2.456, 5.396, 11.518], [5.176, 6.732, 5.916], [1.083, 5.178, 8.502], [6.45, 5.825, 8.034], [5.37, 0.556, 8.063], [7.471, 0.987, 19.632], [5.683, 1.454, 17.721], [7.502, 4.271, 22.08], [8.317, 4.297, 17.314], [5.875, 9.964, 17.044], [9.25, 5.278, 20.176], [7.502, 8.052, 23.459], [0.507, 6.805, 21.878], [4.002, 4.277, 22.09], [5.753, 5.388, 22.363], [4.0, 8.055, 23.465], [4.051, 6.554, 18.26], [5.752, 0.144, 22.372], [0.502, 4.276, 22.089], [9.252, 1.506, 23.852], [3.628, 2.973, 19.049], [2.251, 1.511, 23.859], [4.002, 2.807, 23.483], [5.752, 1.508, 23.849], [0.505, 4.666, 19.531], [7.474, 5.008, 19.271], [8.083, 9.936, 15.638], [2.252, 9.203, 23.896], [2.252, 3.956, 23.902], [5.716, 3.06, 15.151], [2.268, 5.425, 20.117], [9.248, 3.951, 23.901], [0.505, 9.53, 22.079], [3.994, 1.558, 21.896], [4.282, 9.772, 18.192], [2.251, 6.761, 23.843], [7.499, 2.864, 19.064], [7.501, 1.553, 21.894], [1.995, 0.959, 17.842], [9.669, 1.004, 17.831], [5.776, 5.173, 20.304], [2.459, 6.413, 13.988], [5.66, 6.54, 16.947], [0.268, 2.773, 19.149], [3.99, 6.806, 21.879], [9.509, 9.484, 17.28], [0.504, 8.053, 23.464], [5.754, 9.199, 23.891], [2.252, 0.149, 22.377], [7.502, 9.526, 22.073], [7.256, 6.653, 18.259], [3.955, 7.263, 11.311], [4.0, 9.53, 22.08], [4.176, 2.06, 14.478], [0.502, 2.806, 23.484], [3.947, 1.033, 19.237], [9.253, 6.756, 23.831], [0.542, 0.688, 19.477], [9.252, 5.387, 22.363], [2.252, 5.393, 22.368], [4.104, 4.852, 19.335], [5.659, 0.466, 20.243], [5.755, 3.953, 23.902], [7.537, 9.895, 18.219], [2.379, 0.161, 20.239], [5.75, 6.759, 23.83], [0.504, 1.558, 21.897], [7.502, 2.804, 23.48], [0.188, 4.897, 17.626], [9.221, 0.351, 20.312], [9.251, 9.196, 23.889], [9.647, 7.635, 16.532], [6.588, 3.062, 16.924], [9.254, 0.143, 22.372], [5.439, 8.321, 16.017], [7.5, 6.8, 21.876], [9.897, 2.885, 17.173], [7.321, 6.088, 15.702], [0.815, 4.402, 13.245], [2.903, 0.794, 15.358], [3.785, 9.096, 14.091], [0.841, 9.492, 10.176], [7.954, 0.975, 13.074], [5.638, 4.553, 17.82], [3.134, 3.805, 14.242], [8.21, 2.161, 15.926], [0.355, 9.296, 18.742], [5.642, 0.462, 15.102], [9.898, 5.432, 14.901], [6.731, 6.777, 13.567], [0.752, 2.262, 15.858], [7.481, 0.846, 14.816], [0.27, 7.844, 14.293], [9.016, 5.904, 16.344], [2.739, 8.192, 19.556]]}, "structure_after_r2SCAN": {"cell_angstrom": [10.5, 10.5, 29.0], "elements": "O O Si Si Si Si O Si O O O Si O O O O O O O O Si Si Si Si O O O O O O O Si O O O O O O Si O Si O O O Si Si Si Si O O Si Si Si O O O Si O O O O O O Si Si Si O O O O O O Hf O O O Hf O Hf O O Hf Hf O Hf O O O O Hf O Hf Hf O O O O O O O O O O O O O O O O Hf O O Hf Hf O Hf O O O O Hf Hf Hf O Hf Hf Hf Hf O O O O O O Hf O O O O Hf Hf O O Hf O Sr O Sr Sr O O O O O O O Sr O Ti Sr Ti Sr", "tags": "010000111110011101010010010000100010011011011011111011111011000100110000112111222221222122211122112221212111111212222112121212211211222112112121111111111111111111", "positions_angstrom": [[1.488, 1.186, 6.897], [3.452, 1.36, 9.828], [5.208, 3.607, 6.241], [2.001, 6.512, 8.462], [0.108, 1.765, 7.592], [2.524, 10.424, 6.671], [10.008, 3.535, 11.148], [1.328, 1.174, 16.132], [4.098, 3.338, 11.284], [3.83, 1.187, 12.608], [8.054, 2.305, 10.5], [10.142, 4.735, 7.892], [2.964, 9.984, 8.19], [9.116, 7.85, 10.053], [4.587, 9.661, 10.23], [0.45, 10.325, 15.804], [0.076, 7.246, 5.098], [8.711, 7.756, 12.597], [6.92, 10.474, 6.11], [4.684, 5.334, 12.669], [5.449, 0.636, 6.444], [6.545, 5.991, 6.383], [3.954, 4.946, 11.25], [3.738, 6.014, 6.106], [5.057, 3.62, 7.858], [6.724, 4.175, 10.0], [7.717, 6.801, 5.627], [5.443, 2.107, 5.764], [2.614, 6.814, 5.274], [1.752, 9.341, 5.739], [1.955, 7.314, 9.846], [5.653, 4.68, 8.921], [9.348, 0.839, 7.082], [1.266, 7.563, 7.466], [6.448, 7.953, 10.174], [9.539, 5.99, 7.071], [3.376, 6.123, 7.691], [1.765, 8.642, 12.105], [8.35, 3.993, 10.389], [9.103, 8.836, 6.212], [5.128, 8.401, 11.113], [0.346, 1.669, 9.202], [10.342, 3.314, 7.111], [9.982, 0.84, 11.439], [8.311, 1.007, 11.409], [9.23, 7.217, 6.027], [3.292, 1.978, 11.31], [3.601, 5.506, 13.939], [4.53, 5.377, 9.823], [9.04, 4.379, 8.974], [0.224, 2.155, 10.777], [4.172, 0.146, 9.069], [2.144, 7.054, 11.63], [4.432, 6.159, 15.109], [8.436, 5.438, 11.341], [0.361, 6.566, 11.738], [9.302, 6.854, 11.428], [7.96, 9.428, 8.307], [1.682, 2.202, 11.476], [7.802, 10.138, 10.744], [6.523, 4.466, 5.815], [3.907, 4.44, 5.678], [3.986, 0.092, 5.924], [7.779, 8.815, 9.814], [1.427, 7.761, 5.849], [8.323, 10.082, 6.88], [5.65, 8.721, 12.582], [2.403, 5.335, 11.356], [5.176, 6.732, 5.916], [1.083, 5.178, 8.502], [6.45, 5.825, 8.034], [5.37, 0.556, 8.063], [7.377, 1.259, 19.454], [5.227, 1.825, 17.499], [7.346, 4.546, 21.879], [8.068, 4.579, 17.043], [5.506, 10.308, 17.022], [9.066, 5.548, 19.965], [7.347, 8.326, 23.258], [0.352, 7.08, 21.677], [3.847, 4.551, 21.889], [5.597, 5.662, 22.163], [3.845, 8.329, 23.264], [3.871, 6.871, 18.076], [5.597, 0.418, 22.171], [0.347, 4.55, 21.889], [9.096, 1.781, 23.651], [3.356, 3.318, 18.973], [2.096, 1.785, 23.658], [3.846, 3.081, 23.282], [5.597, 1.783, 23.649], [0.324, 4.934, 19.359], [7.295, 5.276, 19.054], [8.208, 10.088, 15.266], [2.097, 9.478, 23.695], [2.097, 4.23, 23.702], [5.53, 3.392, 14.937], [2.076, 5.744, 19.921], [9.093, 4.226, 23.7], [0.35, 9.804, 21.879], [3.839, 1.832, 21.696], [3.984, 10.092, 18.198], [2.095, 7.035, 23.642], [7.333, 3.107, 18.794], [7.345, 1.828, 21.693], [1.737, 1.327, 17.692], [9.432, 1.262, 17.702], [5.618, 5.414, 20.099], [2.41, 6.572, 13.476], [5.468, 6.845, 16.757], [-0.004, 3.052, 19.016], [3.835, 7.08, 21.678], [9.36, 9.756, 17.115], [0.349, 8.328, 23.263], [5.599, 9.474, 23.69], [2.097, 0.424, 22.176], [7.347, 9.8, 21.872], [7.039, 6.935, 18.087], [3.888, 7.386, 11.338], [3.845, 9.805, 21.879], [4.077, 2.223, 14.357], [0.346, 3.081, 23.283], [3.774, 1.407, 19.22], [9.098, 7.031, 23.63], [0.376, 0.986, 19.312], [9.097, 5.661, 22.162], [2.096, 5.668, 22.167], [3.916, 5.18, 19.161], [5.549, 0.782, 20.036], [5.6, 4.227, 23.701], [7.292, 10.249, 17.948], [2.187, 0.464, 20.078], [5.595, 7.034, 23.629], [0.348, 1.833, 21.696], [7.347, 3.079, 23.279], [-0.04, 5.127, 17.451], [9.068, 0.556, 20.129], [9.095, 9.471, 23.688], [9.554, 7.874, 16.433], [6.338, 3.307, 16.728], [9.098, 0.418, 22.172], [5.13, 8.669, 16.004], [7.345, 7.074, 21.675], [9.636, 3.149, 17.048], [7.158, 6.52, 15.525], [0.639, 4.46, 13.25], [2.723, 1.104, 15.255], [3.784, 9.176, 13.936], [0.832, 9.422, 10.083], [7.763, 1.251, 12.884], [5.418, 4.837, 17.599], [2.976, 3.986, 14.123], [7.968, 2.33, 15.795], [0.206, 9.584, 18.56], [5.539, 0.7, 15.002], [9.679, 5.74, 14.682], [6.769, 6.552, 13.26], [0.48, 2.541, 15.68], [7.397, 0.976, 14.659], [0.004, 8.215, 14.116], [8.842, 6.2, 16.164], [2.495, 8.474, 19.427]]}, "run_times": ["melt and quench of 2 cells with the learned potential PET-MAD, 64 runs (162 atoms): 2,042 to 5,028 s each on 4 vCPUs (AMD EPYC, Intel Xeon).", "r²SCAN relaxation, 128 runs (162 atoms): 118 to 1,230 s each on 16 vCPUs (AMD EPYC, Intel Xeon).", "HSE06 single point, 4 runs (162 atoms): 370 to 527 s each on 16 vCPUs (AMD EPYC)."]}